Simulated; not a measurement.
{"material": "Im-3m V(100) on Pm-3m NbIr₃(100)", "family": "joints between two conductors", "design": {"substrate": "NbIr3", "film": "V", "fit": 1}, "method": "One abrupt interface between two stoichiometric slabs in vacuum, at 0 K, with the film strained to the substrate. Indices are on the axes of each space group's standard setting. Each crystal was relaxed beforehand in r²SCAN+rVV10 in VASP. The learned potential PET-MAD ranked its faces and endings, and with D3 chose the arrangement, and but for magnetic metals and some other magnets set the film's thinning and inner displacements and each slab's far face, which DFT holds as they are. r²SCAN+rVV10 in our DFT code (PAW, 480 eV, dipole correction) relaxed up to 6 Å on each side of the interface, and the same atoms of each slab alone, for up to three pairs of endings. The values are those of the pair with the highest work of separation less the cost of its two cuts, which is the potential's less what the bare slabs gain in DFT.", "check_against_measurements": {"summary": "The works were compared with published values for 30 pairs. The 6 pairs of solid elements, whose values rest on estimated surface energies, were 0.27 J/m² off (root mean square), but the 24 of a metal on a carbide, nitride or boride, mostly measured as liquid drops and then raised by 28% (the median by which the solid metals' calculated surface energies exceed their liquids' measured surface tensions), were 1.3 J/m² too high on average, and their differences hardly beat predicting none (1.15 against 1.26 J/m²). The work functions of 41 faces, nearly all of elements, were 0.31 eV off, and 0.11 eV too low on average. Works between other compounds, and the distance, are unchecked. About a fifth of the library was added after this comparison: most of its magnets, ordered alloys and semimetals, every crystal of over 24 atoms, and those with Pr, Nd or a noble gas.", "properties": {"work of separation": {"bar": "missed, with an error in a change of 1.18 J/m², against a bar of 0.45 and 1.44 for predicting no change", "least_change_taken_as_resolved": "1.45 J/m²"}, "contact potential": {"bar": "missed, with an error in a change of 0.41 eV, against a bar of 0.30 and 0.82 for predicting no change", "least_change_taken_as_resolved": "0.45 eV"}}}, "warnings": ["V is taken to have no magnetic order, and so has no spin here, whether or not r²SCAN would give it a moment.", "Nothing tests how far the two crystals would react in time, or whether this interface could be grown. Other faces, endings or oxygen contents can give very different values."], "substrate": {"formula": "NbIr3", "space_group": "Pm-3m", "lattice_lengths_A": [3.888, 3.888, 3.888], "face": "(100)", "cells_in_the_ending": 1, "outer_planes_before_relaxing": "Ir₂, NbIr at 1.9 Å", "on_the_relaxed_bare_face": "each element's outermost atom lies at a depth of 0.0 Å for Ir and 1.7 Å for Nb", "bare_work_function_eV": 5.03}, "film": {"formula": "V", "space_group": "Im-3m", "lattice_lengths_A": [2.979, 2.979, 2.979], "face": "(100)", "cells_in_the_ending": 1, "outer_planes_before_relaxing": "V, V at 1.5 Å, V at 3.0 Å", "note": "The lattice lengths are the unstrained crystal's, and the bare levels the strained film's.", "bare_work_function_eV": 3.74}, "fit": "8 cells of V(100) on 5 of NbIr₃(100), with [011] along [012], in 75.6 Å² and 124 atoms; the film is strained by +3.2% and +3.2% in the plane and −3.0% along its normal", "values": {"work_of_separation_J_per_m2": 5.47, "shortest_distance_across_A": 2.39, "contact_potential_eV": -1.29}, "standard_errors": {}, "definitions": {"work_of_separation_J_per_m2": "The energy to part the interface into two relaxed slabs, with the film still strained.", "shortest_distance_across_A": "The shortest distance between an atom of the substrate and one of the film.", "contact_potential_eV": "The film's work function less the substrate's, on the bare faces that join."}, "search": ["the learned potential PET-MAD, with D3's dispersion, relaxed 32 placings of 2 pairs of endings, and has a work of separation of 6.03 J/m² for this one", "NbIr₃ ends, before relaxing and in one cell of its face, in Ir₂, NbIr at 1.9 Å"], "other_endings": ["in the same DFT with NbIr₃ ending in NbIr, Ir₂ at 1.9 Å, which ranks 0.54 J/m² behind: contact potential −1.31 eV and work of separation 4.94 J/m², with a bare work function of 5.05 eV for NbIr₃ and V–Ir nearest across (its joined cell's furthest atom, of V, moved 0.54 Å)"], "bonding": "shortest distance across 2.39 Å (V–Ir, the film's atom first); contacts within 1.17 times their covalent radii and 0.7 Å of both atoms' shortest: V–Ir 45.0 per nm² at 2.39–3.00 Å", "structure": {"cell_A": [[3.888, 7.776, 0.0], [-7.776, 3.888, 0.0], [0.0, 0.0, 34.56]], "symbols": "Nb Ir Ir Ir Nb Ir Ir Ir Nb Ir Ir Ir Nb Ir Ir Ir Nb Ir Ir Ir Nb Ir Ir Ir Nb Ir Ir Ir Nb Ir Ir Ir Nb Ir Ir Ir Nb Ir Ir Ir Nb Ir Ir Ir Nb Ir Ir Ir Nb Ir Ir Ir Nb Ir Ir Ir Nb Ir Ir Ir V V V V V V V V V V V V V V V V V V V V V V V V V V V V V V V V V V V V V V V V V V V V V V V V V V V V V V V V V V V V V V V V", "substrate_atoms": 60, "positions_from_the_learned_potential_A": [[-3.88, 3.89, 6.54], [-1.94, 5.83, 6.56], [-3.89, 5.83, 8.43], [-1.94, 3.89, 8.43], [-3.89, 3.89, 10.44], [-1.94, 5.83, 10.39], [-3.89, 5.84, 12.34], [-1.94, 3.89, 12.34], [-3.85, 3.89, 14.31], [-1.96, 5.8, 14.28], [-3.88, 5.87, 16.2], [-1.94, 3.89, 16.48], [-3.88, 7.77, 6.54], [-1.94, 9.71, 6.56], [-3.89, 9.71, 8.43], [-1.94, 7.77, 8.43], [-3.89, 7.78, 10.44], [-1.94, 9.72, 10.39], [-3.89, 9.72, 12.34], [-1.95, 7.77, 12.34], [-3.88, 7.81, 14.31], [-1.97, 9.73, 14.28], [-3.89, 9.72, 16.48], [-1.95, 7.75, 16.19], [-7.77, 3.89, 6.54], [-5.83, 5.83, 6.56], [0.0, 1.94, 8.43], [-5.83, 3.89, 8.43], [-7.77, 3.89, 10.44], [-5.83, 5.83, 10.39], [0.0, 1.93, 12.34], [-5.82, 3.89, 12.34], [-3.89, 11.63, 14.31], [-5.83, 5.83, 14.29], [-0.01, 1.91, 16.2], [-5.79, 3.88, 16.21], [0.01, 3.89, 6.54], [1.95, 5.83, 6.56], [0.0, 5.83, 8.43], [-5.83, 7.77, 8.43], [0.0, 3.89, 10.44], [1.94, 5.83, 10.39], [0.01, 5.83, 12.34], [1.94, 3.89, 12.34], [-0.03, 3.89, 14.31], [1.97, 5.82, 14.28], [0.03, 5.82, 16.19], [1.91, 3.9, 16.19], [0.01, 7.77, 6.54], [-1.94, 1.94, 6.56], [0.0, 9.71, 8.43], [1.95, 7.77, 8.43], [0.0, 7.78, 10.44], [-1.94, 1.94, 10.39], [-3.89, 1.95, 12.34], [1.95, 7.78, 12.34], [0.0, 7.78, 14.31], [-1.93, 1.97, 14.28], [-0.03, 9.73, 16.19], [1.95, 7.81, 16.19], [-3.88, 9.71, 28.02], [-6.8, 3.88, 26.76], [-3.88, 9.72, 25.3], [1.95, 6.8, 23.82], [-3.88, 9.71, 22.42], [1.9, 6.76, 20.93], [-3.89, 9.72, 19.48], [1.79, 6.22, 18.0], [-5.83, 5.83, 28.02], [-4.86, 7.77, 26.76], [-5.83, 5.83, 25.3], [0.01, 2.91, 23.82], [-5.83, 5.83, 22.39], [0.05, 2.97, 20.93], [-5.83, 5.83, 19.4], [0.15, 3.48, 18.0], [-2.91, 6.8, 28.02], [-1.94, 8.74, 26.76], [-2.91, 6.8, 25.3], [-4.85, 7.77, 23.82], [-2.91, 6.8, 22.42], [-4.79, 7.72, 20.93], [-2.92, 6.79, 19.69], [-4.32, 7.64, 18.0], [0.0, 7.77, 28.02], [-2.91, 1.94, 26.76], [0.01, 7.77, 25.3], [-1.94, 8.74, 23.82], [0.01, 7.77, 22.4], [-1.9, 8.79, 20.93], [0.0, 7.78, 19.45], [-1.79, 9.33, 18.0], [-4.86, 2.91, 28.02], [-3.88, 4.86, 26.76], [-4.85, 2.91, 25.3], [-6.8, 3.88, 23.82], [-4.85, 2.91, 22.42], [-6.86, 3.94, 20.93], [-4.88, 2.92, 19.69], [-7.36, 4.03, 18.0], [-1.94, 3.88, 28.02], [-0.97, 5.83, 26.76], [-1.94, 3.88, 25.3], [-3.88, 4.85, 23.82], [-1.94, 3.88, 22.41], [-3.93, 4.8, 20.93], [-1.94, 3.89, 19.48], [-4.02, 4.31, 18.0], [0.98, 4.86, 28.02], [1.95, 6.8, 26.76], [0.98, 4.86, 25.3], [-0.97, 5.83, 23.82], [0.98, 4.86, 22.43], [-1.02, 5.88, 20.93], [0.99, 4.85, 19.69], [-1.55, 5.99, 18.0], [-0.97, 0.97, 28.02], [0.0, 2.91, 26.76], [-0.97, 0.97, 25.3], [-2.91, 1.94, 23.82], [-0.97, 0.97, 22.43], [-2.87, 1.9, 20.93], [-0.96, 0.99, 19.69], [-2.32, 1.79, 17.99]], "relaxed_positions_A": [[-3.88, 3.89, 6.54], [-1.94, 5.83, 6.56], [-3.89, 5.83, 8.43], [-1.94, 3.89, 8.43], [-3.89, 3.89, 10.44], [-1.94, 5.83, 10.39], [-3.89, 5.84, 12.34], [-1.94, 3.89, 12.34], [-3.86, 3.87, 14.32], [-1.96, 5.81, 14.28], [-3.9, 5.87, 16.21], [-1.94, 3.89, 16.46], [-3.88, 7.77, 6.54], [-1.94, 9.71, 6.56], [-3.89, 9.71, 8.43], [-1.94, 7.77, 8.43], [-3.89, 7.78, 10.44], [-1.94, 9.72, 10.39], [-3.89, 9.72, 12.34], [-1.95, 7.77, 12.34], [-3.87, 7.8, 14.32], [-1.96, 9.73, 14.28], [-3.89, 9.72, 16.47], [-1.96, 7.74, 16.24], [-7.77, 3.89, 6.54], [-5.83, 5.83, 6.56], [0.0, 1.94, 8.43], [-5.83, 3.89, 8.43], [-7.77, 3.89, 10.44], [-5.83, 5.83, 10.39], [0.0, 1.93, 12.34], [-5.82, 3.89, 12.34], [-3.9, 11.63, 14.32], [-5.83, 5.83, 14.29], [0.01, 1.9, 16.21], [-5.79, 3.9, 16.21], [0.01, 3.89, 6.54], [1.95, 5.83, 6.56], [0.0, 5.83, 8.43], [-5.83, 7.77, 8.43], [0.0, 3.89, 10.44], [1.94, 5.83, 10.39], [0.0, 5.83, 12.34], [1.94, 3.88, 12.34], [-0.03, 3.9, 14.32], [1.97, 5.82, 14.28], [0.04, 5.82, 16.23], [1.9, 3.88, 16.2], [0.01, 7.77, 6.54], [-1.94, 1.94, 6.56], [0.0, 9.71, 8.43], [1.95, 7.77, 8.43], [0.0, 7.78, 10.44], [-1.94, 1.94, 10.39], [-3.89, 1.95, 12.34], [1.95, 7.78, 12.34], [0.0, 7.78, 14.34], [-1.93, 1.96, 14.28], [-0.03, 9.73, 16.24], [1.96, 7.81, 16.23], [-3.88, 9.72, 27.97], [-6.8, 3.89, 26.71], [-3.88, 9.72, 25.25], [1.95, 6.8, 23.77], [-3.88, 9.72, 22.4], [1.9, 6.77, 20.91], [-3.89, 9.72, 19.47], [1.82, 6.2, 18.0], [-5.83, 5.83, 27.97], [-4.86, 7.77, 26.71], [-5.83, 5.83, 25.25], [0.0, 2.91, 23.77], [-5.83, 5.83, 22.37], [0.06, 2.95, 20.91], [-5.83, 5.83, 19.33], [0.1, 3.46, 18.02], [-2.91, 6.8, 27.97], [-1.94, 8.75, 26.71], [-2.91, 6.8, 25.25], [-4.86, 7.77, 23.77], [-2.91, 6.8, 22.37], [-4.82, 7.72, 20.91], [-2.92, 6.8, 19.65], [-4.33, 7.69, 18.03], [0.0, 7.77, 27.97], [-2.91, 1.94, 26.71], [0.0, 7.77, 25.25], [-1.94, 8.74, 23.77], [0.0, 7.77, 22.35], [-1.89, 8.78, 20.91], [0.0, 7.78, 19.39], [-1.84, 9.35, 17.99], [-4.86, 2.91, 27.97], [-3.88, 4.86, 26.71], [-4.86, 2.91, 25.25], [-6.8, 3.88, 23.77], [-4.86, 2.91, 22.37], [-6.84, 3.94, 20.91], [-4.86, 2.92, 19.65], [-7.36, 3.98, 18.02], [-1.94, 3.88, 27.97], [-0.97, 5.83, 26.71], [-1.94, 3.89, 25.25], [-3.88, 4.86, 23.77], [-1.94, 3.89, 22.4], [-3.94, 4.82, 20.91], [-1.94, 3.89, 19.47], [-3.97, 4.31, 18.02], [0.97, 4.86, 27.97], [1.95, 6.8, 26.71], [0.98, 4.86, 25.25], [-0.97, 5.83, 23.77], [0.98, 4.86, 22.37], [-1.01, 5.88, 20.91], [0.98, 4.86, 19.66], [-1.56, 5.94, 18.0], [-0.97, 0.97, 27.97], [0.0, 2.91, 26.71], [-0.97, 0.97, 25.25], [-2.91, 1.94, 23.77], [-0.97, 0.97, 22.37], [-2.88, 1.89, 20.91], [-0.97, 0.98, 19.66], [-2.3, 1.83, 17.99]], "largest_force_eV_per_A": 0.041}, "run_times": ["structure search with the learned potential PET-MAD and D3 (124 atoms): 151 s on 16 vCPUs (AMD EPYC).", "r²SCAN+rVV10 relaxation of a slab in our DFT code, 5 runs (60 to 124 atoms): 47 to 531 s each on 16 vCPUs (AMD EPYC, Intel Xeon).", "r²SCAN+rVV10 single point of a slab in our DFT code, 5 runs (60 to 124 atoms): 19 to 336 s each on 16 vCPUs (AMD EPYC, Intel Xeon)."]}